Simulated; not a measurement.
{"formula": "Zn6As5", "space_group": "R-3c", "property": "relaxed structure and formation energy", "method": {"name": "r²SCAN", "program": "dft", "known_error": "On compounds other than oxides and halides in our tests, it missed measured formation enthalpies by 0.06 eV per atom and volumes by 1.6% on average. Its competing phases and elements may have used any of our builds. Put on one zero, their energies agreed within 0.13 meV per atom in nine of ten, but about one magnetic run in fifty ended in another state."}, "notes": ["A learned potential took the relaxation's first steps, and DFT finished it. No distortion of lower symmetry was looked for, except any that an order of spins or orbitals brings, so the crystal may be unstable against one.", "The hull is built from a list of measured and predicted phases of these elements, in the same method. Most of those were relaxed by a learned potential and then loosely by DFT, which in a few left the potential's cell as it was.", "The states at the Fermi level are averaged over about 0.1 eV.", "A label such as As1 counts that element's sites, in the structure's order.", "The formation energy is relative to hcp Zn and black As (not its usual form).", "Our list of phases has no other structure of this formula, so none was compared."], "structure": {"cell": {"a": 11.416, "c": 11.233}, "sites": [["Zn", "36f", 0.0781, 0.2382, 0.4071], ["As", "12c", 0, 0, 0.1433], ["As", "18e", 0.349, 0, 0.25]], "relaxed_in": "r²SCAN", "before_relaxation": {"source": "a guess, made by putting other elements into another crystal's structure, and relaxing or resizing it with learned potentials", "space_group": "R-3c", "cell": {"a": 11.305, "c": 11.411}, "sites": [["Zn", "36f", 0.0777, 0.241, 0.4065], ["As", "12c", 0, 0, 0.145], ["As", "18e", 0.3523, 0, 0.25]]}}, "values": {"formation_energy_eV_per_atom": -0.162, "energy_above_hull_meV_per_atom": 59, "cohesive_energy_eV_per_atom": 2.27, "band_gap_eV": 0.0, "states_at_fermi_level_per_eV_per_atom": 0.39, "unenhanced_sommerfeld_coefficient_mJ_per_K2_per_mol_of_atoms": 0.93, "density_g_per_cm3": 6.03, "volume_Å3_per_atom": 19.21, "magnetic_order": "none", "dimensions_of_bonding": 3, "is_polar": false, "nearest_neighbours_Å": {"As–As": 2.4, "Zn–As": 2.47}, "neighbours": {"Zn": "4 As at 2.47 to 2.59 Å and 3 Zn (1 at 2.68 and 2 at 3.18 Å) [ZnAs₄ tetrahedron, angles 95 to 129°]", "As1": "1 As at 2.40 Å and 3 Zn at 2.47 Å", "As2": "6 Zn (2 at 2.53, 2 at 2.58 and 2 at 2.59 Å)"}, "lowest_mixture_of_other_formulas": [{"formula": "Zn3As2", "space_group": "I4_1/acd", "share_of_atoms": 0.795, "formation_energy_eV_per_atom": -0.221, "structure_is_from": "the Materials Project"}, {"formula": "ZnAs2", "space_group": "P2_1/c", "share_of_atoms": 0.204, "formation_energy_eV_per_atom": -0.223, "structure_is_from": "the Materials Project"}], "energy_above_that_mixture_meV_per_atom": 59}, "notes_on_the_results": {"notes": ["Through its 4 As, Zn shares edges with 2 Zn, and corners with 13 Zn (Zn–As–Zn 77 to 155°).", "The relaxed crystal is itself among the listed phases, one built by analogy with a form of Zn₆Sb₅.", "No lower state came from starting with parallel spins.", "Its Fermi level lies about 0.7 eV below a gap of about 0.9 eV, with 2 holes between them for every 22 atoms."]}, "run_times": {"relaxation_and_ground_state": ["The learned potential PET-MAD, first guess at the structure, which DFT may not use (22 atoms): 8 s on 4 vCPUs (AMD EPYC).", "r²SCAN single point, 2 runs (22 atoms): 19 s (3×3×3 k-mesh, spin-polarised) and 26 s (100 k-points, light settings) on 4 vCPUs.", "r²SCAN single point, 3 runs (22 atoms): from 6 s to 17 s (both of those: 100 k-points, spin-polarised, light settings) on 16 vCPUs, summing to 39 s.", "r²SCAN relaxation (22 atoms, 100 k-points, 6 steps): 26 s on 16 vCPUs (Intel Xeon).", "r²SCAN single point with band energies (22 atoms, 128 k-points, bands at 82 k-points): 49 s on 16 vCPUs (Intel Xeon).", "Together these used 34 vCPU-minutes."]}}